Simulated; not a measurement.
{"series": "The residual resistivity of TiAl (L10) with Ti on sites of Al", "what_changes": "their number", "about": "These values are gathered from the members' own records, and the series may have further members that aren't given here. A pair of members is compared in the methods that have both. The methods disagree on it if two put it in opposite orders, each by more than any stated margin, and it's otherwise too close to tell if one is within that margin. Signs are counted likewise. A percentage is null where the mean size is within the margin. Agreement between methods doesn't show that they're right.", "quantities": [{"quantity": "the residual resistivity, in µΩ·cm", "methods_and_checks": ["The Kubo–Greenwood formula on plane-wave DFT in VASP, with our own extrapolation from an added scattering rate η to none, in three random supercells of about 200 sites, with their atoms at rest after relaxations by a learned potential and then PBEsol. The cells' scatter leaves a value unsure by several per cent or more, in all the methods alike, so close members' order is unsure. We didn't calculate whether a crystal would hold so much disorder. We compared about 680 of our results with about 3 defects for each 100 sites, in PBEsol, with the dilute limit by another method and program, which they needn't match exactly. In hosts with ample carriers, about 530 defects with no spin gave a median of 0.99 times that limit, with four fifths between 0.78 and 1.22 times, and all between 0.3 and 2.5. Another 70 weak scatterers, whose limit is under 5 µΩ·cm, gave 0.8 to 2.3 times, and 34 that were run with spin 0.2 to 1.9. In semimetals and other hosts with few carriers, 46 gave 0.1 to 3.3 times. That leaves out the cases that we call unresolved and ten whose guests lay in another place, and no larger amount was compared. The functionals share these errors, so their spread is no bound on them. This method narrowly passed its lab check on crystals. r²SCAN (or PBEsol, for three with moments) was off by a factor of 1.32 on average, where our limit for passing is 1.35, against the measured residual resistivities of 21 crystals with 2 to 26% of vacancies or solutes. It gave 0.6 to 1.3 times the measured value, but 3.5 times for one nitride whose perfect crystal is unstable. It put in the right order all ten pairs that differ only in amount, and whose measured values differ by over 20%. None had interstitials or exchanged atoms, and none was of NiAl, TiN, Ru, Mo, Rh or Ir."], "members": [{"member": "2.9 for each 100 of all its sites, which is 6% of its Al sites", "note": "These cells have no spin, though r²SCAN gives their host or guest moments in some of our other runs. So r²SCAN's value may not be for its own lowest state.", "r²SCAN": 58.8, "PBEsol": 57.4, "LDA": 57.2}, {"member": "5.9 for each 100 of all its sites, which is 12% of its Al sites", "note": "These cells have no spin, though r²SCAN gives their host or guest moments in some of our other runs. So r²SCAN's value may not be for its own lowest state.", "r²SCAN": 90.3, "PBEsol": 87.2, "LDA": 86.9}, {"member": "11.8 for each 100 of all its sites, which is 24% of its Al sites", "note": "These cells have no spin, though r²SCAN gives their host or guest moments in some of our other runs. So r²SCAN's value may not be for its own lowest state.", "r²SCAN": 127.0, "PBEsol": 123.0, "LDA": 122.0}], "agreement": {"margin": 2.0, "all methods": {"on_each_member's_sign": {"agree": 3, "disagree": 0}, "on_each_pair's_order": {"agree": 3, "disagree": 0}}, "PBEsol against r²SCAN": {"on_each_member's_sign": {"agree": 3, "disagree": 0}, "on_each_pair's_order": {"agree": 3, "disagree": 0}, "mean_difference": -2.83, "mean_absolute_difference_as_percent_of_the_mean_size": 3.1, "mean_absolute_difference_in_changes_between_members_as_percent_of_their_mean_size": 3.8}, "LDA against r²SCAN": {"on_each_member's_sign": {"agree": 3, "disagree": 0}, "on_each_pair's_order": {"agree": 3, "disagree": 0}, "mean_difference": -3.33, "mean_absolute_difference_as_percent_of_the_mean_size": 3.6, "mean_absolute_difference_in_changes_between_members_as_percent_of_their_mean_size": 5.0}}}]}